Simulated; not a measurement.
{"formula": "Sr3CaAs2N", "space_group": "Immm", "property": "electric field gradients and quadrupole couplings", "method": {"name": "r²SCAN+rVV10", "program": "dft", "known_error": "In our tests on 74 crystals, none a known magnet or with a U, 83 quadrupole couplings lay typically 10% from the measured ones, but small ones can be far off, and in four salts with nearly degenerate d orbitals Fe's Mössbauer splittings were mostly 1.6 to 3 times too large."}, "notes": ["The gradients are those of the magnetic state, whose order, uneven filling of the orbitals or slight distortion can give a site a gradient or an asymmetry that the structure's symmetry forbids."], "caution": "Some of these results are doubtful; see the notes after them.", "structure": {"cell": {"a": 4.743, "b": 4.82, "c": 16.135}, "sites": [["Sr", "2a", 0, 0, 0], ["Sr", "4j", 0.5, 0, 0.3307], ["Ca", "2c", 0.5, 0.5, 0], ["As", "4j", 0.5, 0, 0.1348], ["N", "2d", 0.5, 0, 0.5]], "relaxed_in": "r²SCAN+rVV10", "starting_structure": "a calculated one from the Alexandria database"}, "values": {"sites": null}, "ground_state": {"method": "r²SCAN+rVV10", "program": "dft", "energy_above_hull_meV_per_atom": 52, "magnetic_order": "antiferromagnetic", "kind_of_order_is_decided_in_this_method": false}, "notes_on_the_results": {"notes": ["The gradients are for atoms at rest. Vzz is the tensor's principal value of largest size, in 10²¹ V/m², and η its asymmetry. C_Q is the size of eQVzz/h, for ⁷⁵As, which has spin 3/2 and Q = +311 mb (Stone, IAEA, INDC(NDS)-0833, 2021). A site's number counts its element's sites in the structure's order. None is given as a value, since a gradient at As didn't settle.", "The gradient at As didn't settle, since its Vzz of about −1.59 changes by 0.49 on a coarser mesh of k-points.", "Vzz at other sites: Sr1 −9.83, Sr2 −6.76, Ca −8.84, N −2.99 (with η = 0.98, so of unsure sign).", "At another element's site that isn't called unsure, a coarser mesh of k-points may change the gradient by up to a quarter, or by 0.04 × 10²¹ V/m² where it is small.", "The remaining notes are on the crystal's structure and ground state.", "The magnetic order is undecided, since the lowest states are too close to rank with confidence. Only some starts reach its moments, and DFT often gives such a metal moments that the real one lacks, so this one's may not be real."]}, "run_times": {"this_property": ["r²SCAN+rVV10 single point with electric field gradients, 2 runs (14 atoms, spin-polarised): 60 s (270 k-points) and 80 s (540 k-points) on 16 vCPUs (AMD EPYC)."]}}